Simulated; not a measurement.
{"material": "amorphous SiO₂/largely crystalline HfO₂ with an oxide layer of 75% Be and 25% Sc", "family": "dipole layers between amorphous silica and largely crystalline hafnia", "design": {"dopant": "Sc", "codopant": "Be", "share": 75}, "added_cations_1e14_per_cm2": {"Be": 5.44, "Sc": 1.81}, "method": "Learned potentials made this structure. NEP89 quenched the two films, and PET-MAD relaxed them, and then, with every mass set to 25 u, melted the middle of the stack at 5000 K, held it at 3200 K for 4.5 ps, cooled it to 1400 K in 9 ps and then to 100 K, and relaxed it. r²SCAN at 500 eV (PAW, Γ point, dipole correction) then relaxed it for up to 12 steps, towards 0.12 eV/Å. Atoms tagged 0 stayed where the potentials put them, and those tagged 2 moved as one body. The undoped stacks' and crystalline oxides' values were calculated beforehand in the DFT code, with the same PAW files. A threshold shift is the vacuum step of a blank, which is the same stack with a layer of HfO₂, less this stack's.", "check_against_measurements": "This method missed its check: for six elements, differences between mean shifts were 0.32 V off, where 0.25 was allowed and predicting no change gives 0.44. That supports a large change's direction, and not its size. The other quantities are unchecked. No measured shift was compared for Be. Measured with Sc alone, in other stacks: −0.05 V for a whole film of its oxide, with fixed charge taken out (Adachi et al., ECS Transactions 11(4), 157, 2007).", "limits": "There is no silicon channel, gate metal or fixed charge, and the layer was put at the interface by hand. The potentials have no explicit long-range electrostatics. PET-MAD's energies favour large dipoles more than r²SCAN's do, so it probably exaggerates differences between layers. The slab's free faces can set its gap. The melt's height is fixed by an assumed volume for each oxide, which the added thickness mostly repeats.", "note": "This is one small glass. Its step scatters from glass to glass by 0.6 to 1.2 V, depending on the layer, so only the mean of many is a prediction. A state's shares are as the DFT code divides it among the atoms, and another division would give other shares.", "zero_of_the_shifts": "The blank only adds HfO₂ to HfO₂, which should shift nothing, yet its vacuum step lies 0.26 ± 0.05 V from that of the stack with no layer, for an unknown cause. So the zero of these shifts is unsure by about that much, and those from the blank were mostly more negative than the measured ones.", "threshold_shift_of_all_cells_V": {"mean": 0.051, "standard_error": 0.065, "cells": 128, "mean_from_the_stack_with_no_layer": 0.316}, "r2SCAN": {"vacuum_step_hafnia_less_silica_eV": -0.437, "slab_gap_eV": 4.07, "highest_filled_state_shares": {"O": 0.95, "Si": 0.0, "Hf": 0.05, "Be": 0.0, "Sc": 0.0}, "lowest_empty_state_shares": {"O": 0.18, "Si": 0.02, "Hf": 0.0, "Be": 0.0, "Sc": 0.8}, "threshold_shift_V": -0.33, "largest_force_left_eV_per_angstrom": 0.076, "dopants": {"Be": {"effective_coordination_number": 3.36, "oxygen_bond_angstrom": 1.591, "share_of_its_oxygens_on_Si": 0.53, "share_of_its_oxygens_on_Hf": 0.59}, "Sc": {"effective_coordination_number": 4.61, "oxygen_bond_angstrom": 2.06, "share_of_its_oxygens_on_Si": 0.6, "share_of_its_oxygens_on_Hf": 0.4}}, "Si_O_Si_bridges": 41, "oxygens_on_one_Si": 14, "O_O_bonds": 0}, "structure_from_the_learned_potentials": {"cell_angstrom": [10.5, 10.5, 28.0], "elements": "O Si Si O O Si Si O O Si O O O O O O Si Si O O O O O Si O O O O O Si O O Si Si Si O O O O O Si O Si O O Si O Si O O O O O O Si Si Si O Si O Si O O O O O Si Si Si O O O O O Hf O O O O O Hf O Hf O Hf O O O O Hf O O O O O Hf O Hf Hf O Hf O O Hf Hf O O O O Hf O O Hf O O Hf Hf O Hf Hf O Hf Hf O O O Hf O O O O Hf O Hf O O Hf Hf O O O O O O O Be O O O Sc Sc O Be O O Be O Be O Be Be", "tags": "10001001011011011111001100001111101001110010110010011001110010110010011122221221212122121122222112222121121211221221121211111121211221122211111111111111111111111", "positions_angstrom": [[2.15, 4.55, 10.349], [0.858, 0.258, 6.67], [0.683, 7.931, 6.322], [0.767, 7.976, 7.952], [6.953, 1.553, 12.638], [5.648, 7.048, 6.576], [1.409, 3.101, 6.735], [2.614, 5.19, 15.11], [6.904, 7.275, 5.524], [4.191, 1.399, 14.187], [0.845, 10.451, 12.486], [8.52, 2.298, 8.197], [4.473, 1.782, 12.545], [5.456, 10.1, 11.671], [2.857, 6.079, 8.041], [1.072, 2.483, 13.207], [3.908, 4.516, 14.543], [5.707, 1.19, 11.626], [8.653, 6.372, 11.921], [1.874, 8.876, 10.37], [10.346, 3.455, 6.476], [1.143, 9.414, 5.788], [3.593, 2.889, 14.52], [0.635, 9.207, 11.457], [4.306, 6.373, 5.92], [8.108, 4.556, 6.976], [7.948, 8.412, 7.608], [8.141, 2.042, 5.724], [6.518, 7.643, 10.949], [7.542, 2.564, 9.542], [10.219, 6.131, 14.264], [0.314, 8.005, 12.495], [4.808, 5.945, 12.019], [8.178, 8.204, 5.988], [6.73, 9.219, 11.105], [1.36, 10.481, 8.192], [1.685, 6.778, 5.794], [2.734, 2.025, 10.612], [6.676, 9.66, 9.561], [5.422, 0.992, 15.142], [8.206, 0.493, 6.278], [6.148, 6.028, 7.724], [8.306, 2.465, 12.411], [6.993, 0.261, 7.372], [1.86, 7.683, 14.636], [0.309, 1.113, 13.512], [1.627, 2.932, 8.322], [8.802, 3.104, 6.801], [10.137, 9.426, 10.116], [5.395, 8.51, 7.306], [6.852, 3.969, 9.227], [8.537, 2.713, 10.828], [4.11, 6.248, 10.55], [9.749, 0.4, 6.792], [2.838, 5.842, 6.447], [2.638, 3.145, 9.516], [7.417, 6.314, 10.917], [6.303, 5.305, 11.642], [6.639, 9.308, 8.041], [1.596, 1.596, 6.102], [0.337, 7.626, 14.081], [2.412, 4.269, 6.162], [4.82, 7.163, 13.028], [6.23, 1.734, 10.172], [9.667, 7.594, 5.798], [8.064, 9.692, 5.283], [3.332, 5.384, 9.448], [0.899, 9.18, 9.043], [7.376, 5.182, 8.293], [8.077, 6.084, 9.444], [9.255, 1.252, 12.927], [3.992, 3.929, 8.985], [4.811, 6.551, 20.906], [4.481, 8.3, 22.717], [3.332, 10.051, 22.291], [7.29, 4.801, 22.67], [8.354, 3.734, 13.35], [9.734, 8.304, 22.714], [7.332, 10.054, 20.711], [0.934, 4.867, 19.088], [0.669, 1.301, 21.184], [3.023, 0.322, 14.274], [5.925, 4.8, 21.192], [6.276, 8.319, 19.056], [3.335, 3.05, 22.288], [2.038, 4.806, 22.667], [3.427, 4.87, 18.427], [7.338, 6.545, 20.709], [6.224, 1.182, 19.081], [7.769, 10.063, 18.63], [4.808, 3.051, 20.898], [4.807, 10.053, 20.906], [10.06, 6.554, 20.901], [2.036, 1.301, 22.657], [9.733, 4.806, 22.717], [2.394, 10.032, 18.554], [1.074, 3.132, 17.113], [8.588, 6.551, 22.294], [5.924, 1.303, 21.196], [9.731, 1.297, 22.712], [8.587, 3.052, 22.299], [8.782, 8.288, 18.747], [2.083, 3.055, 20.704], [2.38, 3.248, 18.634], [2.474, 6.614, 18.562], [7.339, 3.051, 20.713], [3.591, 8.31, 18.926], [10.059, 3.055, 20.909], [0.939, 1.142, 18.9], [8.427, 5.666, 13.685], [10.053, 10.051, 20.896], [7.292, 8.3, 22.663], [10.212, 1.497, 17.228], [2.083, 10.048, 20.704], [2.088, 6.55, 20.704], [5.073, 8.312, 17.385], [7.565, 6.469, 18.608], [4.478, 1.305, 22.717], [5.216, 1.273, 17.33], [3.335, 6.55, 22.292], [1.099, 6.467, 16.983], [7.514, 3.157, 18.568], [10.219, 4.814, 17.455], [3.435, 7.288, 16.646], [5.306, 8.759, 15.169], [1.402, 9.595, 16.862], [0.674, 4.805, 21.19], [3.899, 10.037, 17.076], [2.04, 8.303, 22.661], [5.318, 4.859, 15.136], [0.976, 8.294, 19.005], [8.587, 10.05, 22.293], [7.289, 1.305, 22.672], [10.24, 8.205, 17.297], [9.245, 10.081, 16.995], [4.48, 4.797, 22.712], [0.673, 8.304, 21.186], [5.921, 8.302, 21.192], [8.804, 4.788, 18.877], [8.741, 1.375, 18.691], [6.246, 6.651, 17.053], [9.054, 6.468, 17.028], [6.474, 10.05, 17.035], [3.498, 1.597, 18.368], [3.939, 4.725, 12.802], [5.703, 7.649, 14.158], [10.432, 0.77, 15.073], [9.959, 8.564, 15.094], [6.961, 6.698, 14.534], [2.642, 3.064, 12.281], [2.927, 9.231, 15.429], [6.338, 4.825, 19.13], [6.375, 10.056, 15.329], [7.964, 9.597, 12.012], [6.204, 2.918, 17.117], [9.228, 10.003, 15.338], [7.807, 10.197, 14.654], [7.999, 0.08, 13.182], [9.055, 3.164, 16.943], [6.165, 5.945, 15.699], [2.303, 6.537, 15.746]]}, "structure_after_r2SCAN": {"cell_angstrom": [10.5, 10.5, 28.0], "elements": "O Si Si O O Si Si O O Si O O O O O O Si Si O O O O O Si O O O O O Si O O Si Si Si O O O O O Si O Si O O Si O Si O O O O O O Si Si Si O Si O Si O O O O O Si Si Si O O O O O Hf O O O O O Hf O Hf O Hf O O O O Hf O O O O O Hf O Hf Hf O Hf O O Hf Hf O O O O Hf O O Hf O O Hf Hf O Hf Hf O Hf Hf O O O Hf O O O O Hf O Hf O O Hf Hf O O O O O O O Be O O O Sc Sc O Be O O Be O Be O Be Be", "tags": "10001001011011011111001100001111101001110010110010011001110010110010011122221221212122121122222112222121121211221221121211111121211221122211111111111111111111111", "positions_angstrom": [[2.342, 4.51, 10.337], [0.858, 0.258, 6.67], [0.683, 7.931, 6.322], [0.767, 7.976, 7.952], [7.284, 1.552, 12.613], [5.648, 7.048, 6.576], [1.409, 3.101, 6.735], [3.011, 5.162, 14.999], [6.904, 7.275, 5.524], [4.564, 1.378, 14.133], [1.203, 10.433, 12.39], [8.52, 2.298, 8.197], [4.781, 1.804, 12.491], [5.744, 10.067, 11.79], [2.857, 6.079, 8.041], [1.412, 2.5, 13.102], [4.299, 4.455, 14.474], [6.011, 1.15, 11.653], [9.002, 6.204, 11.841], [2.023, 8.865, 10.234], [10.346, 3.455, 6.476], [1.143, 9.414, 5.788], [3.976, 2.84, 14.535], [0.898, 9.189, 11.407], [4.306, 6.373, 5.92], [8.108, 4.556, 6.976], [7.948, 8.412, 7.608], [8.141, 2.042, 5.724], [6.868, 7.606, 11.022], [7.637, 2.616, 9.558], [10.737, 6.069, 14.14], [0.658, 7.952, 12.399], [5.087, 5.88, 11.939], [8.178, 8.204, 5.988], [6.96, 9.193, 11.098], [1.36, 10.481, 8.192], [1.685, 6.778, 5.794], [2.982, 2.003, 10.505], [6.63, 9.58, 9.57], [5.868, 0.949, 14.973], [8.206, 0.493, 6.278], [6.148, 6.028, 7.724], [8.612, 2.481, 12.363], [6.993, 0.261, 7.372], [2.357, 7.664, 14.463], [0.667, 1.119, 13.371], [1.627, 2.932, 8.322], [8.802, 3.104, 6.801], [10.253, 9.423, 10.189], [5.395, 8.51, 7.306], [6.852, 3.969, 9.227], [8.688, 2.846, 10.789], [4.35, 6.164, 10.474], [9.749, 0.4, 6.792], [2.838, 5.842, 6.447], [2.751, 3.124, 9.428], [7.707, 6.248, 10.91], [6.569, 5.243, 11.561], [6.639, 9.308, 8.041], [1.596, 1.596, 6.102], [0.822, 7.578, 13.971], [2.412, 4.269, 6.162], [5.116, 7.094, 12.957], [6.437, 1.674, 10.178], [9.667, 7.594, 5.798], [8.064, 9.692, 5.283], [3.464, 5.364, 9.395], [0.899, 9.18, 9.043], [7.376, 5.182, 8.293], [8.212, 6.04, 9.375], [9.626, 1.266, 12.739], [4.057, 3.924, 8.808], [5.546, 6.517, 20.707], [5.215, 8.267, 22.518], [4.067, 10.017, 22.092], [8.024, 4.767, 22.472], [8.741, 3.692, 13.368], [10.468, 8.27, 22.515], [8.067, 10.021, 20.513], [1.62, 4.854, 18.875], [1.403, 1.268, 20.986], [3.412, 0.296, 14.177], [6.66, 4.767, 20.994], [6.954, 8.3, 18.852], [4.07, 3.017, 22.09], [2.772, 4.773, 22.468], [4.093, 4.847, 18.168], [8.073, 6.511, 20.511], [6.908, 1.145, 18.875], [8.399, 10.021, 18.432], [5.543, 3.017, 20.699], [5.541, 10.02, 20.708], [10.794, 6.521, 20.702], [2.771, 1.268, 22.458], [10.468, 4.773, 22.519], [3.02, 9.996, 18.366], [1.709, 3.082, 16.934], [9.323, 6.518, 22.095], [6.658, 1.27, 20.997], [10.466, 1.263, 22.514], [9.321, 3.018, 22.1], [9.441, 8.241, 18.586], [2.818, 3.021, 20.506], [3.042, 3.237, 18.427], [3.119, 6.57, 18.368], [8.073, 3.018, 20.514], [4.26, 8.25, 18.744], [10.794, 3.022, 20.71], [1.624, 1.102, 18.712], [8.911, 5.616, 13.663], [10.787, 10.018, 20.697], [8.026, 8.267, 22.464], [10.852, 1.454, 17.061], [2.818, 10.015, 20.505], [2.822, 6.517, 20.506], [5.687, 8.286, 17.225], [8.203, 6.422, 18.398], [5.212, 1.272, 22.518], [5.854, 1.254, 17.152], [4.07, 6.516, 22.093], [1.68, 6.481, 16.82], [8.199, 3.112, 18.355], [10.862, 4.778, 17.245], [4.008, 7.282, 16.431], [5.825, 8.736, 14.977], [1.975, 9.596, 16.678], [1.408, 4.772, 20.991], [4.493, 10.005, 16.911], [2.774, 8.27, 22.462], [5.715, 4.793, 15.048], [1.654, 8.276, 18.814], [9.321, 10.017, 22.094], [8.024, 1.272, 22.473], [10.848, 8.178, 17.143], [9.816, 10.04, 16.837], [5.214, 4.763, 22.513], [1.407, 8.271, 20.987], [6.656, 8.269, 20.994], [9.488, 4.755, 18.676], [9.421, 1.338, 18.517], [6.806, 6.6, 16.887], [9.638, 6.42, 16.809], [7.054, 9.998, 16.839], [4.17, 1.605, 18.179], [4.279, 4.639, 12.728], [6.116, 7.572, 14.003], [10.849, 0.754, 14.918], [10.456, 8.524, 14.967], [7.361, 6.613, 14.359], [2.983, 3.042, 12.177], [3.508, 9.164, 15.275], [7.025, 4.776, 18.918], [6.882, 9.994, 15.163], [8.255, 9.643, 11.868], [6.901, 2.85, 16.889], [9.723, 9.966, 15.205], [8.308, 10.158, 14.508], [8.404, 0.081, 13.051], [9.702, 3.126, 16.738], [6.598, 5.871, 15.568], [2.824, 6.547, 15.588]]}, "run_times": ["melt and quench of 2 cells with the learned potential PET-MAD, 64 runs (161 atoms): 1,920 to 4,810 s each on 4 vCPUs (AMD EPYC, Intel Xeon).", "r²SCAN relaxation, 128 runs (161 atoms): 111 to 1,269 s each on 16 vCPUs (AMD EPYC, Intel Xeon).", "HSE06 single point, 4 runs (161 atoms): 605 to 812 s each on 16 vCPUs (AMD EPYC, Intel Xeon)."]}